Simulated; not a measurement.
{"formula": "YBi(BO3)2", "space_group": "R-3", "property": "relaxed structure and formation energy", "method": {"name": "r²SCAN", "program": "dft", "known_error": "On oxides and halides in our tests, it missed measured formation enthalpies by 0.07 eV per atom and volumes by 1% on average. Its competing phases and elements may have used any of our builds. Put on one zero, their energies agreed within 0.13 meV per atom in nine of ten, but about one magnetic run in fifty ended in another state."}, "notes": ["The values with spin–orbit coupling rest on a further run, with no atom moved. All the others leave it out. In our tests on four compounds of Pb, formation energies lay 0.12 eV per atom below measured enthalpies on average without the coupling, and 0.03 below with it.", "The hull is built from a list of measured and predicted phases of these elements, in the same method. Most of those were relaxed by a learned potential and then loosely by DFT, which in a few left the potential's cell as it was.", "In our tests the cohesive energies of 22 transition metals missed by 0.4 eV per atom on average, and a compound carries its elements' errors in proportion.", "Without spin–orbit coupling, which lowers free atoms of Tl, Pb, Bi and Po, the cohesive energy is too high.", "Our list of phases has no other structure of this formula, so none was compared.", "With spin–orbit coupling a gap in r²SCAN is usually too narrow, so it needn't be nearer the real one than the gap without."], "caution": "Some of these results are doubtful; see the notes after them.", "structure": {"cell": {"a": 5.052, "c": 16.888}, "sites": [["Y", "3a", 0, 0, 0], ["Bi", "3b", 0, 0, 0.5], ["B", "6c", 0, 0, 0.2512], ["O", "18f", 0.0155, 0.2802, 0.7485]], "relaxed_in": "r²SCAN", "before_relaxation": {"source": "a calculated one, made by putting other elements into a structure from the Materials Project or the Crystallography Open Database and relaxing it with the learned potential PET-OMat", "space_group": "R-3", "cell": {"a": 5.086, "c": 17.02}, "sites": [["Y", "3a", 0, 0, 0], ["Bi", "3b", 0, 0, 0.5], ["B", "6c", 0, 0, 0.2513], ["O", "18f", 0.0159, 0.2807, 0.7483]]}}, "values": {"formation_energy_eV_per_atom": -2.658, "energy_above_hull_meV_per_atom": 23, "cohesive_energy_eV_per_atom": 6.24, "band_gap_eV": 4.32, "gap_is_direct": false, "least_direct_gap_eV": 4.44, "density_g_per_cm3": 5.54, "volume_Å3_per_atom": 12.44, "magnetic_order": "none", "formation_energy_with_spin_orbit_eV_per_atom": -2.603, "band_gap_with_spin_orbit_eV": 3.5, "least_direct_gap_with_spin_orbit_eV": 3.62, "dimensions_of_bonding": 3, "is_polar": false, "nearest_neighbours_Å": {"B–O": 1.38, "Y–O": 2.27, "Bi–O": 2.39}, "neighbours": {"Y": "6 O at 2.27 Å [YO₆ octahedron, angles 87 to 93°]", "Bi": "6 O at 2.39 Å [BiO₆ octahedron]", "B": "3 O at 1.38 Å", "O": "1 B at 1.38 Å, 1 Y at 2.27 Å and 1 Bi at 2.39 Å"}, "lowest_mixture_of_other_formulas": [{"formula": "YBO3", "space_group": "Cmcm", "share_of_atoms": 0.5, "formation_energy_eV_per_atom": -3.377, "structure_is_from": "the Materials Project"}, {"formula": "Bi3B5O12", "space_group": "Pnma", "share_of_atoms": 0.286, "formation_energy_eV_per_atom": -2.15, "structure_is_from": "the Materials Project"}, {"formula": "Bi4O3(BO3)2", "space_group": "P2_1/c", "share_of_atoms": 0.214, "formation_energy_eV_per_atom": -1.764, "structure_is_from": "the Materials Project"}], "energy_above_that_mixture_meV_per_atom": 23}, "notes_on_the_results": {"notes": ["A learned potential took the relaxation's first steps, and DFT finished it. Its relaxation looked for no distortion of lower symmetry, except any that an order of spins or orbitals brings. A separate calculation of its harmonic phonons, in the same method, gave an imaginary mode. That may mean that the crystal would distort at 0 K. These values are for the structure as given.", "Through its 6 O, Y shares corners with 6 Bi and 6 B. Through its 6 O, Bi shares corners with 6 Y and 6 B. Through its 3 O, B shares corners with 3 Y and 3 Bi.", "The formation energy is relative to hcp Y (ferromagnetic in r²SCAN, unlike the real metal; the moments lower that metal by about 40 meV per Y atom), rhombohedral Bi, α-rhombohedral B and O₂ molecules.", "No moments survive from a start with parallel spins.", "The band gap is indirect, from a point near k = (0.2, 0.14, 0.53) to the zone-boundary point k = (0.5, 0, 0.5). The least direct gap lies at the zone-boundary point k = (0.5, 0, 0.5). Here k is in the reciprocal axes of the conventional cell.", "Without spin–orbit coupling, a wide gap in r²SCAN of an oxide of Bi is typically within about 10% of the measured edge of absorption."]}, "run_times": {"relaxation_and_ground_state": ["The learned potential PET-MAD, first guess at the structure, which DFT may not use (10 atoms): 16 s on 4 vCPUs (AMD EPYC).", "r²SCAN single point, 2 runs (10 atoms): 4 s (4×4×4 k-mesh) and 5 s (81 k-points, spin-polarised) on 4 vCPUs.", "r²SCAN single point (10 atoms, 320 k-points): 5 s on 16 vCPUs (Intel Xeon).", "r²SCAN relaxation (10 atoms, 81 k-points, 5 steps): 3 s on one H100 GPU.", "r²SCAN single point with band energies, 3 runs (10 atoms, 81 k-points): from 6 s (bands at 38 k-points) to 8 s (bands at 92 k-points) on 4 vCPUs (Intel Xeon), summing to 21 s.", "r²SCAN+SOC single point with band energies, 2 runs (10 atoms, 4×4×4 k-mesh): 4 s (with a search for the band edges over many further k-points) and 5 s (bands at 11 k-points) on 16 vCPUs.", "Together these used 6.8 vCPU-minutes and 3 s of an H100."]}}